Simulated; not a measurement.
{"formula": "CaZn2", "space_group": "Imma", "property": "relaxed structure and ground state", "method": {"name": "r²SCAN+D4", "program": "dft", "in_general": "The crystal is relaxed with density functional theory in a plane-wave PAW code, using r²SCAN+D4, with spin. That is r²SCAN, a meta-GGA functional, with the D4 correction for dispersion forces. DFT starts from a learned potential's guess (PET-MAD or PET-OMat) where that lies near the starting structure, and from the starting structure too where the guess goes far. A few collinear magnetic orders are tried wherever a moment survives, and the relaxation keeps the starting symmetry unless such an order lowers it. All this is at 0 K, for perfectly ordered crystals, without zero-point energy, spin–orbit coupling or a Hubbard U. D4 adds an attraction between pairs of atoms, whose strength goes by their elements, their numbers of neighbours and their estimated charges, and a term for triples. For many elements the pairs' strength can change abruptly with the number of neighbours, which put steps of up to 40 meV per atom in the energies of their measured crystals as we scaled the cells. Such steps turned up with Be, Na, Mg, K, Ca, Cr, Mn, Fe, Co, Ni, Rb, Sr, Tc, Ru, Pd, In, Sn, Cs, Ba, Eu, Re, Os, Tl and Pb, though seldom with some of them. Smaller ones, of up to about 7 meV per atom, also turned up with some of the other elements, most often Mo and W."}, "notes": ["The dispersion term of r²SCAN+D4 can change abruptly with an atom's number of neighbours. As we scaled measured crystals' cells, this put steps of up to 25 meV per atom in the energies of some with Ca. We didn't check this crystal or its elements' references for such a step. One could make its cell and energy wrong."], "structure": {"cell": {"a": 4.523, "b": 7.302, "c": 7.408}, "sites": [["Ca", "4e", 0, 0.25, 0.0522], ["Zn", "8h", 0, 0.0638, 0.6635]], "relaxed_in": "r²SCAN+D4", "starting_structure": "a calculated one from the Materials Project", "before_relaxation": {"space_group": "Imma", "cell": {"a": 4.549, "b": 7.343, "c": 7.431}, "sites": [["Ca", "4e", 0, 0.25, 0.0527], ["Zn", "8h", 0, 0.0642, 0.6635]]}}, "values": {"volume_Å3_per_atom": 20.39, "density_g_per_cm3": 4.64, "formation_energy_eV_per_atom": -0.292, "band_gap_eV": 0.0, "magnetic_order": "none"}, "notes_on_the_results": {"notes": ["Relaxed CaZn₂: space group Imma, 6 atoms in the primitive cell, 20.39 Å³ per atom, 4.64 g/cm³", "Neighbours: Ca has 12 Zn at 3.09 to 3.32 Å and 4 Ca (2 at 3.70 and 2 at 3.73 Å). Zn has 4 Zn (3 at 2.60 and 1 at 2.72 Å) and 6 Ca at 3.09 to 3.32 Å.", "Formation energy: −0.292 eV per atom, from fcc Ca (space group Fm-3m) and hcp Zn (space group P6_3/mmc).", "Magnetism: no moments. No lower state came from starting with parallel or opposed spins.", "Band gap (r²SCAN+D4): none, so it is a metal. The density of states at the Fermi level, averaged over about 0.1 eV, is 0.46 per eV per atom."]}, "run_times": {"this_calculation": ["r²SCAN+D4 single point, 9 runs: from 7 s (6 atoms, 256 k-points, spin-polarised, light settings) to 15 s (12 atoms, 128 k-points, spin-polarised, light settings) on 4 vCPUs, summing to 90 s.", "r²SCAN+D4 single point, 2 runs (12 atoms, 128 k-points, spin-polarised, light settings): 6 to 8 s each on 16 vCPUs (AMD EPYC).", "r²SCAN+D4 relaxation (6 atoms, 320 k-points, 5 steps): 8 s on 4 vCPUs (AMD EPYC).", "r²SCAN+D4 single point with band energies (6 atoms, 360 k-points, bands at 317 k-points): 15 s on 16 vCPUs (Intel Xeon).", "Together these used 14 vCPU-minutes."]}}